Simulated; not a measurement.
{"formula": "Cs3W2Cl9", "space_group": "P6_3/mmc", "property": "electronic permittivity and Born charges", "method": {"name": "HSE06 perturbation theory, with the ions held, on the structure from r²SCAN+U+rVV10 (U = 3 eV on W), in its magnetic order and averaged over that order's domains", "program": "dft", "known_error": "In our tests of HSE06 on 15 magnetic insulators, beside four in which it gave no value or didn't finish, the electronic permittivity was typically 6% from the measured one, and no crystal's mean error was much over 10%, except in two compounds of Eu, whose values were 20 and 51% too high, but no tested crystal had a moment on a 4d or 5d metal."}, "notes": ["The indices and the reflectance, at normal incidence, hold well below the gap and above the vibrations, and the polarisability is by Clausius and Mossotti's relation. A single permittivity is a mean over directions, and the single index and the reflectance follow from the mean electronic permittivity. The principal indices are listed lowest first, and the birefringence is their spread.", "Tensors have x along a and y in the plane of a and b, and a Born tensor is that of the atom at its site's listed position, with a row for each direction of the field. An element's sites are numbered in the structure's order.", "The structure's stability wasn't tested in HSE06.", "The values leave out spin–orbit coupling.", "The remaining notes are on the crystal's structure and ground state.", "The magnetic orders were compared without spin–orbit coupling, which is strong on W, and can change which is lowest.", "r²SCAN+U+rVV10 can choose the wrong magnetic order, or give one to a crystal that really has none."], "caution": "Some of these results are doubtful; see the notes after them.", "structure": {"cell": {"a": 7.236, "c": 17.91}, "sites": [["Cs", "2b", 0, 0, 0.25], ["Cs", "4f", "1/3", "2/3", 0.0742], ["W", "4f", "1/3", "2/3", 0.6653], ["Cl", "6h", 0.5043, 0.0086, 0.25], ["Cl", "12k", 0.1733, 0.3466, 0.5906]], "relaxed_in": "r²SCAN+U+rVV10 (U = 3 eV on W)", "starting_structure": "a measured one from the Crystallography Open Database"}, "values": {"electronic_permittivity": 3.12, "refractive_index": 1.77, "principal_refractive_indices": [1.72, 1.72, 1.855], "birefringence": 0.135, "reflectance_below_the_gap": 0.077, "electronic_polarisability_Å3_per_formula_unit": 40.1, "electronic_permittivity_tensor": [[2.96, 0, 0], [0, 2.96, 0], [0, 0, 3.44]], "born_charges_e": [{"site": "Cs1", "mean": 1.28, "tensor": [[1.43, 0, 0], [0, 1.43, 0], [0, 0, 0.97]]}, {"site": "Cs2", "mean": 1.42, "tensor": [[1.35, 0, 0], [0, 1.35, 0], [0, 0, 1.56]]}, {"site": "W", "mean": 2.23, "tensor": [[2.03, 0, 0], [0, 2.03, 0], [0, 0, 2.64]]}, {"site": "Cl1", "mean": -0.85, "tensor": [[-0.43, 0, 0], [0, -1.27, 0], [0, 0, -0.84]]}, {"site": "Cl2", "mean": -1.01, "tensor": [[-0.66, 0, 0], [0, -1.22, -0.37], [0, -0.56, -1.14]]}]}, "ground_state": {"method": "r²SCAN+U+rVV10", "program": "dft", "energy_above_hull_meV_per_atom": 0, "magnetic_order": "antiferromagnetic"}, "notes_on_the_results": {"notes": ["Those differ slightly, which adds to the error of any difference between the runs, and can by itself fail a check.", "The field's k-mesh was a little too coarse. So HSE06's response is corrected by half of the change that PBEsol+U shows from that mesh to a converged one, since HSE06's electronic permittivity changed by about that share in our tests. Uncorrected, the mean electronic permittivity is 3.11.", "The remaining notes are on the crystal's structure and ground state.", "The lowest calculated mixture of competing phases rests on the fitted energy of W, with which that metal's compounds are usually off by 0.1 eV for each of its atoms, and seldom by over 0.3. Alloys and other metal-rich compounds of W are left out in r²SCAN+U+rVV10, and one of them might lower the mixture.", "A U works against bonds between atoms of Mo or W, and favours moments in their place. In this crystal, atoms of Mo or W have moments, and their polyhedra share edges or faces. Not all such neighbours really bond. But if these do, their moments, their couplings and the gap may be false, and a form with shorter bonds may be more stable.", "The ground state's band edges weren't searched for again with spin–orbit coupling, so its gap with that may be too wide.", "The gap in r²SCAN+U+rVV10 may be too narrow, but a U on Mo or W can also open a gap in a crystal that is really a metal."]}, "run_times": {"this_property": ["HSE06 single point (56 atoms, 2 k-points, spin-polarised): 54 s on 16 vCPUs (Intel Xeon).", "HSE06 DFPT permittivity and Born charges with their ground state (56 atoms, 2 k-points, spin-polarised): 2.9 h on 32 vCPUs (AMD EPYC).", "PBEsol+U single point, 2 runs (56 atoms, spin-polarised): 15 s (8 k-points) and 44 s (45 k-points) on 16 vCPUs.", "PBEsol+U single point with band energies, 2 runs (56 atoms, 45 k-points, spin-polarised): 76 s (bands at 17 k-points) and 1.8 min (bands at 29 k-points) on 16 vCPUs (Intel Xeon).", "PBEsol+U DFPT permittivity and Born charges with their ground state (56 atoms, 2 k-points, spin-polarised): 8.9 min on 16 vCPUs (Intel Xeon).", "PBEsol+U DFPT permittivity and Born charges with their ground state (56 atoms, 8 k-points, further k-points of its own for the field's response, spin-polarised): 72 s on 16 vCPUs (AMD EPYC).", "Together these used 95 vCPU-hours."]}}